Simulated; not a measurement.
{"film": "amorphous In–Ga–Zn oxide (In:Ga:Zn = 5:1:3)", "defect": "one added H", "series": "Added H atoms in amorphous In–Ga–Zn oxide (In:Ga:Zn = 5:1:3), from site to site", "method": "Plane-wave PAW DFT in our DFT code, at the one k-point (¼, ¼, ¼) and at the film's own fixed lattice. r²SCAN found the structures, with the middle of a smooth cutoff at 330 eV in the searches and then at 540 eV. HSE06, DD-PBE0 and HISS are single points at those structures, at 510 eV. DD-PBE0 has 1/ε∞ = 0.255 of exact exchange, by the film's calculated ε∞, and HISS is a double range-separated hybrid. An even number of electrons was relaxed without spin, and then tested for a lower magnetic state in r²SCAN, but in the hybrids only at saddles with a narrow gap. \"HSE06, relaxed\" is no single point, but has each structure converged again in HSE06. At each charge DFT relaxed starting structures about the site, and for a full shell that stayed there a learned potential proposed more. The lowest form at the site was taken, which needn't be the lowest in the cell. Where hops were searched, it then settled, step by step, into any lower minimum that it reaches with its electrons kept, either over less than 0.2 eV or, if that minimum is no hop away, by a way no higher than its lowest hop. Values are for the settled form unless they say otherwise. H was searched throughout one sphere, of radius 3.5 Å about an O, so its forms lie at different places. At +1 it's a hydroxyl. At −1 it was searched as H⁻ on metal, and separately as a hydroxyl beside two electrons that metals trap within 4.2 Å of the H, and a level takes the lower of those in each method unless it says otherwise. That second search mostly began by drawing two metals together as the O between them made way. It had no learned potential, hops or settling, so how fast its form arises is unknown, and charge 0 wasn't started from it. A formation energy has the Fermi level at the conduction edge, counts O from ½O₂ and H from ½H₂ at rest, and has Kumagai and Oba's correction for a charge's images. A level (q/q′) is the Fermi level at which those charges tie. Levels are counted from the same method's conduction edge in the perfect cell, with its atoms at rest, so a negative one is in the gap and a positive one in the band. That edge is at Γ, from a 2×2×2 mesh. Electrons that spread over more than a quarter of the atoms are the band's, and give no value. Atoms' shares and charges, lengths and harmonic wavenumbers are r²SCAN's. A free energy adds the ideal gas and three modes for each atom that comes or goes, and no other change in the film's vibrations or edges. To see whether the glass itself had relaxed, each full shell's form was undone, with any missing O put back in the best of up to 25 holes. A form one hop away wasn't, and may include such a gain. It's the end of one of the lowest few hops, and others may end lower. In, Ga and Zn count as bonded to O within 2.65, 2.35 and 2.5 Å, and to H within 2.45, 2.2 and 2.25. A bond to O is broken or made if it passes that by 0.15 Å on both sides. Coordinates are in Å from the O, the vacant site, the H or the middle of two H.", "film's_making": "The film is modelled by 6 cubic, periodic and stoichiometric cells of 168 atoms, with no surface and no hydrogen of their own. A learned potential cooled each from a melt, at 10 K/ps from 1,900 to 700 K, at no pressure. 2 more of this film's cells were dropped for beginning to crystallise. r²SCAN relaxed the cells to zero pressure, though a cube keeps a shear stress of about 1 GPa, and aged them: it put a vacancy (neutral, and +2) or a proton at each O, or a hydride beside each metal atom, relaxed, undid that and relaxed again, and kept any form that was over 0.04 eV lower with no O–O or metal–metal bond. A wider search can still find lower ones. A sputtered or ALD film isn't made so, and its structure may differ.", "known_errors": "At 34 sites r²SCAN's search was repeated with twice the effort and another seed. Of their 60 forms, 49 kept their energy within 0.05 eV. Seven came out lower, by up to 0.4 eV (about 30% of r²SCAN's gap), and four higher, by up to 0.75. Forms in five compositions were relaxed again in cells eight times as large, in r²SCAN at the lower cutoff and with no new search. Some bare vacancies then gave their electrons to the band, and fell by 0.4 to 1.5 eV (30% of r²SCAN's gap or more), so the small cell can hold forms that a film wouldn't. They were all three neutral ones whose filled level lay within 0.3 eV of the conduction edge, three of 13 from there to 0.7, and seven of nine at +1 within 0.6, but none of 13 deeper forms. With electrons kept at the defect, 39 levels moved by 0.05 eV (root mean square; 4% of that gap), and 81 formation energies by 0.06, but 20 others, in which more than five atoms move over 0.5 Å, by 0.18 (15%). At the same structures, 16 r²SCAN levels differed in VASP by 0.04 eV, and 40 formation energies by 0.07 (root mean squares; 3 and 5% of the gap). From each method's conduction edge, 29 levels lay on average 0.57 eV higher in r²SCAN than in the RPA with G₀W₀'s edge, and 0.40 higher in HSE06 (19 and 14% of G₀W₀'s gap). DD-PBE0's and HISS's differed from the RPA's by 2 and 5% of it (root mean squares), though their gaps are 17% wider. Those tests were made before the hydroxyl was searched at −1. With about twice the starts its energy stayed within 0.05 eV at 17 of 24 sites, fell at six, by up to 0.3 eV (about 25% of r²SCAN's gap), and rose at one, by 0.4. A site then also starts from the whole cell's other minima, which lowered about one in eight, by a median of 0.3 eV and up to 1.2. Others may be missed by as much. In cells eight times as large, 20 forms with two electrons trapped beside one H were relaxed again too. Five of the nine whose filled level lay over r²SCAN's conduction edge or within 0.3 eV of it gave them to the band, but none of 11 deeper ones. With their electrons kept, their levels moved by 0.05 eV (root mean square; 3% of r²SCAN's gap). With the hydroxyl, 13 r²SCAN levels differed in VASP by 0.02 eV (2% of the gap), and 11 lay on average 0.57 eV over the RPA's, HSE06's 0.36 over, DD-PBE0's 0.04 under and HISS's 0.06 over (19, 12, 1 and 2% of G₀W₀'s gap). The correction for images puts its whole charge at the H, which by a model of two point charges lowers its level by about 0.02 eV.", "lab_check": "We found no measured thermodynamic level or formation energy of this defect in an amorphous film, so those and their trends with composition are unchecked. r²SCAN and HSE06 make H a shallow donor in crystalline ZnO, In₂O₃ and β-Ga₂O₃, as H or muonium is observed to be, while DD-PBE0 and HISS put its (+1/−1) level 0.3 eV under β-Ga₂O₃'s conduction edge. In dense amorphous InGaZnO₄ each method makes the lowest H⁺ stabler than the lowest H⁻ up to the conduction edge, in all eight cells, and in HSE06 no neutral atom was stable at any of 58 sites, as measured carriers and muons imply. A hydroxyl beside two trapped electrons, which was searched after that check, is stabler than the cell's lowest H⁺ at the edge in one of them in DD-PBE0 and HISS, and in none in r²SCAN or HSE06. With no bar set, H⁻'s filled level there (at the 50 or so sites where it stood out from the valence band) was on average 27% shallower in HSE06 than a measured state that grows with H but may be OH's, and 3 to 6% deeper in HISS and DD-PBE0. Five of hydrogen's harmonic wavenumbers in crystalline ZnO and In₂O₃ were 5.3% from measured ones in r²SCAN (root mean square, with the stretches' anharmonicity taken out), which just misses our bar of 5%. HSE06's gap of amorphous InGaZnO₄ is 21% under measured ones, and DD-PBE0's and HISS's are 8 to 9% over.", "cell": {"atoms": "In40 Ga8 Zn24 O96", "side_Å": 12.89, "film's_density_g/cm³": 6.31}, "site": "cell 6, site 122, an O that was chosen at random, apart from its cell's others", "cell's_gap_eV": {"r²SCAN": 1.07, "HSE06": 2.14, "DD-PBE0": 2.88, "HISS": 3.07, "HSE06, relaxed": 2.16}, "calculated_static_permittivity_in_the_correction": 14.3, "charges": [{"charge": "+1", "starting_structures": "51, of which 9 went to another place or bonding", "hydrogen_is": "a hydroxyl", "hydrogen": [{"nearest_O_Å": 0.977, "next_O_Å": 2.06, "between_those_O_Å": 3.01, "nearest_O's_metals": "Zn at 2.10 Å (5 O), In at 2.16 Å (6 O), In at 2.23 Å (5 O)", "Bader_charge_e": 0.59}], "from_the_chosen_site_Å": 3.04, "film's_change": {"furthest_move": "Zn by 1.07 Å", "move_over_0.5_Å": "3 Zn and 2 O", "bonds_broken": "3 Zn–O", "bonds_made": "3 Zn–O"}, "atoms_within_3.5_Å_xyz": "H 0.00 0.00 0.00; O 0.47 0.41 -0.75; O -1.40 -0.47 1.44; Zn -2.12 1.13 0.45; Zn -0.58 -2.18 1.00; Zn 0.49 2.43 -0.16; O -0.14 -2.38 -0.88; In 0.01 -0.79 -2.48; In 2.66 0.02 -0.58; O -2.20 0.96 -1.39; O -0.85 2.30 1.29; O 2.18 1.81 0.66; Zn -0.66 0.98 2.84; O 2.98 -1.06 1.12; O 2.24 -0.97 -2.33; O 1.04 0.10 3.23", "H's_wavenumbers_cm⁻¹": [3510, 925, 819], "formation_energy_eV": {"r²SCAN": -0.72, "HSE06": -0.59, "DD-PBE0": -0.28, "HISS": -0.27}, "of_which_the_images'_correction_in_r²SCAN_eV": 0.06}, {"charge": "0", "searched_without": "any start from the hydroxyl beside trapped electrons, which with one electron may be a form too, and the lowest", "starting_structures": "2, of which 2 gave electrons to the conduction band", "no_form": "r²SCAN found none here, and the hybrids weren't tried."}, {"charge": "−1", "searched_as": "H⁻ on metal", "starting_structures": "45, of which 4 went to another place or bonding and 14 gave electrons to the conduction band", "hydrogen_is": "H on metal", "hydrogen": [{"nearest_O_Å": 2.242, "its_metals": "In at 1.77 Å (4 O), In at 2.00 Å (5 O)", "Bader_charge_e": -0.41}], "from_the_chosen_site_Å": 3.09, "film's_change": {"furthest_move": "O by 0.82 Å", "move_over_0.5_Å": "2 O and 1 Zn", "bonds_broken": "2 In–O and 1 Zn–O", "bonds_made": "1 In–O and 1 Zn–O"}, "atoms_within_3.5_Å_xyz": "H 0.00 0.00 0.00; In -0.24 -0.05 1.75; In 1.23 1.39 -0.75; O 1.40 -0.61 -1.65; O -0.73 2.19 -0.66; Zn 2.07 -1.46 0.08; O -2.30 0.15 1.17; O 0.84 -1.86 1.65; O 2.47 0.65 0.83; Zn -2.40 1.09 -0.57; O -2.15 -0.38 -1.87; In -0.33 -1.56 -2.46; O -0.93 -2.80 -0.95; O 0.09 1.97 2.47; Zn 0.25 -3.32 0.41", "H's_wavenumbers_cm⁻¹": [1711, 872, 822], "highest_filled_Kohn–Sham_level_with_over_8%_on_H,_where_near_or_over_the_valence_edge_eV": {"r²SCAN": -0.73, "HSE06": -1.54, "DD-PBE0": -2.26, "HISS": -2.31, "HSE06, relaxed": -1.6}, "formation_energy_eV": {"r²SCAN": 1.68, "HSE06": 1.46, "DD-PBE0": 1.13, "HISS": 0.98, "HSE06, relaxed": 1.42}, "of_which_the_images'_correction_in_r²SCAN_eV": 0.1, "a_lower_form_one_hop_away": {"hop": "H moves among the metals", "barrier_in_r²SCAN_eV": 0.55, "formation_energy_eV": {"r²SCAN": 1.27, "HSE06": 1.08, "DD-PBE0": 0.75, "HISS": 0.64, "HSE06, relaxed": 1.05}}, "to_add_for_a_free_energy_eV": {"for its H, against 0.05 bar of H₂": {"100 °C": 0.33}}}, {"charge": "−1", "searched_as": "a hydroxyl beside two trapped electrons", "starting_structures": "91, of which 74 gave electrons to the conduction band and 6 went to another place or bonding", "hydrogen_is": "a hydroxyl", "hydrogen": [{"nearest_O_Å": 0.986, "next_O_Å": 1.72, "between_those_O_Å": 2.54, "nearest_O's_metals": "In at 2.25 Å (3 O), In at 2.27 Å (6 O), In at 2.34 Å (6 O)", "Bader_charge_e": 0.59}], "trapped_electrons": {"of_the_highest_filled_level": "In with 3 O has 25% (and gains 0.83 e), Zn with 3 O has 12% (and gains 0.22 e)", "closest_of_those_metals": "In–Zn at 2.81 Å, against 3.76 in the perfect film"}, "from_the_chosen_site_Å": 3.03, "film's_change": {"furthest_move": "In by 1.58 Å", "move_over_0.5_Å": "1 In and 5 O", "bonds_broken": "3 In–O and 1 Zn–O", "bonds_made": "3 In–O and 1 Ga–O"}, "atoms_within_3.5_Å_xyz": "H 0.00 0.00 0.00; O -0.46 -0.13 -0.86; O 0.25 -0.88 1.45; In -0.09 -2.33 -0.12; O -0.72 2.10 0.92; Zn 0.41 1.12 2.17; In -2.17 1.23 -0.29; In 0.74 0.89 -2.48; Zn -1.44 -0.73 2.48; O -2.79 -0.01 1.33; O 2.09 -2.36 0.04; O 2.86 0.44 -1.53; In 2.30 -1.40 1.86", "H's_wavenumbers_cm⁻¹": [3301, 1025, 838], "trapped_electrons'_Kohn–Sham_level_eV": {"r²SCAN": -0.35, "HSE06": -0.92, "DD-PBE0": -1.61, "HISS": -1.43, "HSE06, relaxed": -0.96}, "formation_energy_eV": {"r²SCAN": 1.7, "HSE06": 1.52, "DD-PBE0": 1.2, "HISS": 1.31, "HSE06, relaxed": 1.47}, "of_which_the_images'_correction_in_r²SCAN_eV": 0.05, "relaxed_at_+1,_in_r²SCAN_at_the_lower_cutoff": {"over_the_form_given_at_+1_eV": 1.36, "film's_furthest_atom_from_its_first_place_Å": 0.99}}], "level_(+1/−1)_from_the_conduction_edge_eV": {"r²SCAN": 1.2, "HSE06": 1.03, "DD-PBE0": 0.71, "HISS": 0.62}, "that_level_with_each_form_at_−1_eV": {"searched as H⁻ on metal": {"r²SCAN": 1.2, "HSE06": 1.03, "DD-PBE0": 0.71, "HISS": 0.62}, "searched as a hydroxyl beside two trapped electrons": {"r²SCAN": 1.21, "HSE06": 1.06, "DD-PBE0": 0.74, "HISS": 0.79}}, "that_level_with_the_lower_forms_one_hop_away_eV": {"r²SCAN": 0.99, "HSE06": 0.84, "DD-PBE0": 0.51, "HISS": 0.46}, "stable_charge_at_the_conduction_edge,_before_any_hop": {"r²SCAN": "+1", "HSE06": "+1", "DD-PBE0": "+1", "HISS": "+1"}, "those_methods_agree_on_it": true, "repeats": [{"method": "Exact exchange with RPA correlation in our DFT code, on r²SCAN's orbitals, with a screening cutoff of 200 eV and at the same k-point and structures. The program warns of so coarse a mesh, but in one InGaZnO₄ cell a 2×2×2 one moved a level and two barriers by under 0.01 eV (about 1% of a barrier). The gap and the edge are G₀W₀'s, on r²SCAN, with a 2×2×2 mesh and a screening cutoff of 100 eV, and the images' correction is r²SCAN's.", "cell's_gap_eV": 2.39, "level_(+1/−1)_with_the_first_form_at_−1,_from_the_conduction_edge_eV": 0.63}], "notes": ["At charge +1, relaxing in HSE06 led to another structure, with a move of 0.6 Å, so that has no value.", "At charge +1, the film doesn't go back once the defect is undone, but in r²SCAN stays 0.12 eV over where it began.", "In the second form at −1, the film doesn't go back once the defect is undone, but in r²SCAN stays 1.08 eV over where it began."], "note_on_the_runs": "A run of rough relaxations has up to four, with the time of all and the steps of the longest.", "run_times": ["rough r²SCAN relaxations of a search, in our DFT code, 31 runs (168 to 169 atoms): 57 to 500 s each on 8 vCPUs (AMD EPYC, Intel Xeon).", "relaxations with a learned potential, and not DFT, 2 runs (169 atoms): 8 s each on one shared H100.", "r²SCAN relaxation and single point, in our DFT code, 7 runs (168 to 169 atoms): 263 to 361 s each on 8 vCPUs (AMD EPYC, Intel Xeon).", "single points in HSE06, DD-PBE0, HISS, with the search for lower states, in our DFT code, 3 runs (168 to 169 atoms): 38 to 61 s each on one H200.", "HSE06 relaxation and single point, in our DFT code, 3 runs (168 to 169 atoms): 23 to 28 s each on one H200.", "r²SCAN force constants by finite differences, in our DFT code, 3 runs (169 atoms): 251 to 581 s each on 8 vCPUs (AMD EPYC).", "the molecule H₂ in each method, in our DFT code (2 atoms): 44 s on one H200.", "rough r²SCAN relaxations of a search, in our DFT code, 25 runs (168 to 169 atoms): 119 to 1,927 s each on 4 vCPUs (AMD EPYC, Intel Xeon).", "single points in HSE06, DD-PBE0, HISS, with the search for lower states, in our DFT code (169 atoms): 45 s on one H100.", "HSE06 relaxation and single point, in our DFT code (169 atoms): 24 s on one H100.", "single point with r²SCAN, then GW, in our DFT code (168 atoms): 45 s on one H200.", "single point with r²SCAN, then the RPA, in our DFT code, 2 runs (169 atoms): 84 to 93 s each on one H200.", "single points in r²SCAN, HSE06, DD-PBE0, HISS, with the search for lower states, in our DFT code (168 atoms): 125 s on one H200.", "single points in HSE06, with the search for lower states, in our DFT code (168 atoms): 42 s on one H200."]}